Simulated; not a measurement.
{"formula": "Na3Tl3CoO8", "space_group": "R-3m", "property": "magnetocrystalline anisotropy and orbital moments", "method": {"name": "r²SCAN with spin–orbit coupling, by second variation with a local stand-in for r²SCAN's exchange–correlation kernel in the spins' response", "program": "dft", "known_error": "Our tests hardly cover such a crystal, and so don't give its error."}, "notes": ["These values belong to the calculated collinear order, which may well not be the real one, and another order would have others.", "Orbital moments are means over a site's atoms, within atomic spheres, in second variation, and positive where parallel to the atom's spin.", "The finest k-mesh has 512 points, with 116 empty bands and a smearing of 0.05 eV.", "The anisotropy is for 0 K, and includes the dipolar energy. We haven't tested the orbital moments against measurements.", "An element's sites are numbered as they come in the structure.", "The remaining notes are on the crystal's structure and ground state.", "r²SCAN can choose the wrong magnetic order, or give one to a crystal that really has none."], "caution": "Some of these results are doubtful; see the notes after them.", "values": {"anisotropy_constant_MJ_per_m3": -0.061, "anisotropy_energy_meV_per_magnetic_atom": -0.077, "easy_plane_at_right_angles_to": "c", "direction_is_clear_of_the_known_error": null, "spin_magnetisation_T": 0.06, "orbital_moments_μB": {"spins along c": {"Co": 0.014}, "spins along a": {"Co": 0.048}}}, "structure": {"cell": {"a": 6.53, "c": 16.323}, "sites": [["Na", "9d", 0.5, 0, 0.5], ["Tl", "9e", 0.5, 0, 0], ["Co", "3a", 0, 0, 0], ["O", "6c", 0, 0, 0.2566], ["O", "18h", 0.1403, 0.8597, 0.065]], "relaxed_in": "r²SCAN", "starting_structure": "a calculated one from the Alexandria database"}, "ground_state": {"method": "r²SCAN", "program": "dft", "energy_above_hull_meV_per_atom": 56, "magnetic_order": "ferromagnetic", "kind_of_order_is_decided_in_this_method": false}, "notes_on_the_results": {"notes": ["These values may be far off, even in sign, since it is an insulator whose Co has 3 of one spin's d orbitals, and 2 of the other's, over 80% full.", "Spin–orbit coupling is added to the collinear state by second variation. In r²SCAN the spin moments within atomic spheres are Co 0.91, O1 0.03 μB. Without spin–orbit coupling, and on a rough k-mesh, the gap is about 0.4 eV.", "The spins come out lying in the plane at right angles to c. Along c they cost 0.077 meV per magnetic atom more, so K = −0.061 MJ/m³. In our tests on insulators semilocal functionals have missed by as much as this K, so which direction is easiest is in some doubt.", "In meV per magnetic atom, the energy along a less that along c is made of −0.077 from spin–orbit coupling in second variation and +0.000 from the dipolar fields of every atom's moment, an anion's too (without a sample's shape). Half the change in each element's spin–orbit energy is Na +0.000, Tl −0.051, Co −0.058, O +0.018. That splits what two elements cause together equally between them, and would add up to the first part if second order were exact.", "The anisotropy field 2|K|/M would be 2.65 T, but no field, magnetic hardness or energy product is given as a value where μ₀M is under 0.2 T.", "The DFT code's own check of how the spins respond is poor here, so second variation may be far off a self-consistent result.", "The remaining notes are on the crystal's structure and ground state.", "The magnetic order is undecided, since the lowest states are too close to rank with confidence.", "Without a U, the gap in r²SCAN of a compound with moments on an open d shell can be several times too narrow."]}, "run_times": {"this_property": ["r²SCAN single point with force-theorem magnetic anisotropy (15 atoms, 4×4×4 k-mesh, spin-polarised): 1.9 min on 4 vCPUs (Intel Xeon).", "r²SCAN single point with force-theorem magnetic anisotropy (15 atoms, 4×4×4 k-mesh, 8×8×8 k-mesh for the non-self-consistent bands, spin-polarised): 60 s on 16 vCPUs (Intel Xeon).", "pymatgen, Ewald sums of magnetic dipoles: 1 s on 4 vCPUs (Intel Xeon).", "Together these used 24 vCPU-minutes."]}}